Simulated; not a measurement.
{"formula": "K2Cd2IrO6", "space_group": "C2/m", "property": "magnetocrystalline anisotropy and orbital moments", "method": {"name": "r²SCAN with spin–orbit coupling, in the projected form, by second variation", "program": "dft", "known_error": "Our tests hardly cover such a crystal, and so don't give its error. r²SCAN has no unique form for spins that can tilt. On 60 random magnets with small cells, in the DFT code but with older PAW data and coarser k-meshes, the spin–orbit part in its multicollinear form, which we trust less, differed from the projected form's by a median of 21%, and had the other sign for 6. In the projected form, second variation came within 10% of self-consistent runs for 56 of the 58 of those that had both."}, "notes": ["These values belong to the calculated collinear order, which may well not be the real one, and another order would have others.", "In the calculated order, spins are opposed in all of the Ir–Ir pairs at 5.64 Å and in none at 5.81 Å. The real crystal's pattern can be another.", "With so heavy an element, second variation can be a third off a self-consistent result.", "With 4d and 5d ions we have set three insulators against measurements, whose sizes are uncertain by a factor of two or three. For SrRu₂O₆ and NaOsO₃ r²SCAN gave the measured easy axis, but a smaller size, by up to about five times, or fifteen with canting left out. For (NH₄)₂ReF₆, with rubidium standing in for its ammonium, it gave about twice the size that a powder's susceptibility suggests, and the other sign.", "The anisotropy is for 0 K, and includes the dipolar energy. We haven't tested the orbital moments against measurements.", "An element's sites are numbered as they come in the structure.", "The remaining notes are on the crystal's structure and ground state.", "The magnetic orders were compared without spin–orbit coupling, which is strong on Ir, and can change which is lowest.", "r²SCAN can choose the wrong magnetic order, or give one to a crystal that really has none."], "caution": "The crystal's structure or ground state is in some doubt; see the notes after the results.", "structure": {"cell": {"a": 5.811, "b": 9.668, "c": 6.418, "beta": 108.76}, "sites": [["K", "4g", 0, 0.177, 0], ["Cd", "4h", 0, 0.3382, 0.5], ["Ir", "2c", 0, 0, 0.5], ["O", "4i", 0.2168, 0, 0.3212], ["O", "8j", 0.2012, 0.1442, 0.678]], "relaxed_in": "r²SCAN", "starting_structure": "a calculated one from the Alexandria database"}, "values": {"anisotropy_constant_MJ_per_m3": 6.97, "anisotropy_energy_meV_per_magnetic_atom": 7.4, "easy_axis": "[0.56 0 1]", "hard_axis": "b", "direction_is_clear_of_the_known_error": null, "orbital_moments_μB": {"spins along [0.56 0 1]": {"Ir": -0.022, "O1": 0.017, "O2": 0.002}, "spins along [1 0 −0.20]": {"Ir": 0.006, "O1": -0.002, "O2": 0.019}}}, "ground_state": {"method": "r²SCAN", "program": "dft", "energy_above_hull_meV_per_atom": 35, "magnetic_order": "antiferromagnetic"}, "notes_on_the_results": {"notes": ["These values may be far off, even in sign, since it is an insulator whose Ir has a d orbital of the minority spin that is 52% full.", "Spin–orbit coupling is added to the collinear state by second variation. In r²SCAN the spin moments within atomic spheres are Ir ±1.12, O1 ±0.13, O2 ±0.13 μB. Without spin–orbit coupling, and on a rough k-mesh, the gap is about 0.6 eV.", "The easiest direction comes out as [0.56 0 1]. Spins along [1 0 −0.20] cost 7.43 meV per magnetic atom more, and along b, the hardest, 7.96. The barrier between the first two is K = 6.97 MJ/m³, to within about 0.04 from the k-points and their smearing.", "In meV per magnetic atom, the energy along [1 0 −0.20] less that along [0.56 0 1] is made of +7.43 from spin–orbit coupling in second variation and +0.00 from the dipolar fields between the atoms (without a sample's shape). Half the change in each element's spin–orbit energy is K −0.05, Cd +0.33, Ir +6.25, O +0.01. That splits what two elements cause together equally between them, and would add up to the first part if second order were exact.", "Orbital moments are means over a site's atoms, projected on orthogonalised (Löwdin) atomic orbitals, in second variation, and positive where parallel to the atom's spin.", "The dipolar part is summed over the spin density of the run without spin–orbit coupling. It leaves out each atom's field on itself, taking an atom to be all the points that lie nearest to it.", "In its projected form, r²SCAN sees the spin density only along the direction that is being tested, so a tilt of the spins away from that direction has no exchange field.", "The finest k-mesh has 432 points, with a smearing of 0.05 eV. The directions are compared by their free energies at that smearing. The PAW data and the cutoff, of 627 eV, are the defaults of the DFT code.", "The remaining notes are on the crystal's structure and ground state.", "Without a U, the gap in r²SCAN of a compound with moments on an open d shell can be several times too narrow."]}, "run_times": {"this_property": ["r²SCAN single point (22 atoms, 54 k-points, spin-polarised): 1.9 min on 4 vCPUs (Intel Xeon).", "NumPy and SciPy, dipolar sum over the spin density: 36 s on 4 vCPUs (Intel Xeon).", "r²SCAN single point with force-theorem magnetic anisotropy, continued from the converged state (22 atoms, 54 k-points, 432-point k-mesh for the non-self-consistent bands, spin-polarised): 24 min on 4 vCPUs (Intel Xeon).", "Together these used 1.7 vCPU-hours."]}}